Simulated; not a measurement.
{"formula": "Y3FeGe3", "space_group": "C2/m", "property": "relaxed structure and formation energy", "method": {"name": "r²SCAN", "program": "dft", "known_error": "On magnetic metals in our tests, it missed measured formation enthalpies by 0.08 eV per atom and volumes by 2% on average. Its competing phases and elements may have used any of our builds. Put on one zero, their energies agreed within 0.13 meV per atom in nine of ten, but about one magnetic run in fifty ended in another state."}, "notes": ["A learned potential took the relaxation's first steps, and DFT finished it. No distortion of lower symmetry was looked for, except any that an order of spins or orbitals brings, so the crystal may be unstable against one.", "The hull is built from a list of measured and predicted phases of these elements, in the same method. Most of those were relaxed by a learned potential and then loosely by DFT, which in a few left the potential's cell as it was.", "In our tests the cohesive energies of 22 transition metals missed by 0.4 eV per atom on average, and a compound carries its elements' errors in proportion.", "The states at the Fermi level are averaged over about 0.1 eV.", "A label such as Y1 counts that element's sites, in the structure's order.", "The formation energy is relative to hcp Y (ferromagnetic in r²SCAN, unlike the real metal; the moments lower that metal by about 40 meV per Y atom), ferromagnetic bcc Fe and diamond Ge.", "Our list of phases has no other structure of this formula, so none was compared.", "r²SCAN puts the magnetic metals Cr, Fe and Co too low in energy beside many of their compounds, so one that has been made can seem unstable, most of all where that element is among its competing phases. In our tests, the formation energies of CoSb, Co₂P, Zr₂Co, HfCo₂, FeGe, FeSi and Cr₃Si lay about 0.1 to 0.2 eV per atom above measured ones, but those of Pt's alloys with Cr or Fe (CrPt₃, FePt, FePt₃ and Fe₃Pt) lay about as far below.", "r²SCAN can give a metal moments that are too large, or that the real one lacks, and can choose the wrong order."], "caution": "Some of these results are doubtful; see the notes after them.", "structure": {"cell": {"a": 10.733, "b": 4.234, "c": 13.891, "beta": 110.6}, "sites": [["Y", "4i", 0.025, 0, 0.3795], ["Y", "4i", 0.0978, 0, 0.9206], ["Y", "4i", 0.2455, 0, 0.2275], ["Fe", "4i", 0.2581, 0, 0.5913], ["Ge", "4i", 0.358, 0, 0.4536], ["Ge", "4i", 0.3744, 0, 0.9244], ["Ge", "4i", 0.4555, 0, 0.7607]], "relaxed_in": "r²SCAN", "before_relaxation": {"source": "a calculated one from the Alexandria database", "space_group": "C2/m", "cell": {"a": 10.701, "b": 4.223, "c": 13.904, "beta": 110.59}, "sites": [["Y", "4i", 0.0265, 0, 0.3816], ["Y", "4i", 0.0992, 0, 0.9201], ["Y", "4i", 0.2448, 0, 0.2301], ["Fe", "4i", 0.2585, 0, 0.5928], ["Ge", "4i", 0.3574, 0, 0.4544], ["Ge", "4i", 0.3765, 0, 0.9246], ["Ge", "4i", 0.4549, 0, 0.7588]]}}, "values": {"formation_energy_eV_per_atom": -0.8, "energy_above_hull_meV_per_atom": 38, "cohesive_energy_eV_per_atom": 4.89, "band_gap_eV": 0.0, "states_at_fermi_level_per_eV_per_atom": 0.42, "unenhanced_sommerfeld_coefficient_mJ_per_K2_per_mol_of_atoms": 0.98, "density_g_per_cm3": 6.07, "volume_Å3_per_atom": 21.11, "magnetic_order": "antiferromagnetic", "kind_of_order_is_decided_in_this_method": true, "net_moment_μB_per_formula_unit": 0.0, "dimensions_of_bonding": 3, "is_polar": false, "nearest_neighbours_Å": {"Fe–Ge": 2.42, "Ge–Ge": 2.71, "Y–Ge": 2.93}, "neighbours": {"Y1": "7 Ge at 2.93 to 3.35 Å, 4 Fe (2 at 3.07, 1 at 3.12 and 1 at 3.20 Å) and 4 Y (1 at 3.57, 2 at 3.67 and 1 at 3.68 Å)", "Y2": "7 Ge at 2.95 to 3.21 Å and 4 Y (1 at 3.53, 1 at 3.54 and 2 at 3.74 Å)", "Y3": "6 Ge at 2.94 to 3.16 Å, 2 Fe at 3.30 Å and 6 Y at 3.53 to 3.74 Å", "Fe": "4 Ge (2 at 2.42, 1 at 2.50 and 1 at 2.55 Å), 6 Y at 3.07 to 3.30 Å and 2 Fe at 3.26 Å", "Ge1": "3 Fe (2 at 2.42 and 1 at 2.50 Å), 1 Ge at 2.86 Å and 5 Y (1 at 2.94, 2 at 3.06 and 2 at 3.17 Å) [1 more Y at 3.35 Å]", "Ge2": "2 Ge at 2.71 and 2.77 Å and 7 Y (3 at 2.95, 2 at 2.96 and 2 at 3.21 Å)", "Ge3": "1 Fe at 2.55 Å, 1 Ge at 2.71 Å and 7 Y at 2.93 to 3.16 Å"}, "lowest_mixture_of_other_formulas": [{"formula": "YGe", "space_group": "Cmcm", "share_of_atoms": 0.857, "formation_energy_eV_per_atom": -0.977, "structure_is_from": "the Materials Project"}, {"formula": "Fe", "share_of_atoms": 0.143}], "energy_above_that_mixture_meV_per_atom": 38}, "notes_on_the_results": {"notes": ["The relaxed crystal is itself among the listed phases, one from Alexandria.", "In its magnetic order, a distortion shifts atoms by up to 0.03 Å, which is averaged out in the structure that is given."]}, "run_times": {"relaxation_and_ground_state": ["The learned potential PET-OMat, first guess at the structure, which DFT may not use (14 atoms): 9 s on 4 vCPUs (AMD EPYC).", "r²SCAN single point (14 atoms, 36 k-points, spin-polarised): 25 s on 4 vCPUs (AMD EPYC).", "r²SCAN single point, 18 runs: from 9 s (14 atoms, 144 k-points, light settings) to 2.0 min (28 atoms, 162 k-points, spin-polarised) on 16 vCPUs (AMD EPYC), summing to 13 min.", "r²SCAN relaxation, 2 runs (spin-polarised): 39 s (14 atoms, 144 k-points, 6 steps) and 2.3 min (28 atoms, 80 k-points, 5 steps) on 16 vCPUs (AMD EPYC).", "r²SCAN single point with band energies (28 atoms, 162 k-points, bands at 238 k-points, spin-polarised): 4.8 min on 16 vCPUs (AMD EPYC).", "Together these used 5.5 vCPU-hours."]}}